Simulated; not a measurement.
{"formula": "Fe2GaSi", "space_group": "Pm-3m", "property": "magnetic moments under pressure", "method": {"name": "r²SCAN, from cells of slightly less and more volume with the shape and atoms relaxed, at 0 K", "program": "dft", "known_error": "In our tests of r²SCAN on three strongly magnetic metals, the net moment's fall with pressure was within 12% of the measured one in two of them, but three times too small in YFe₂, and in 29 crystals whose d ln m/d ln V was 1 or more, another meta-GGA found no magnetic order in half, and typically differed by a factor of two in the rest."}, "notes": ["The remaining notes are on the crystal's structure and ground state.", "r²SCAN puts the magnetic metals Cr, Fe and Co too low in energy beside many of their compounds, so one that has been made can seem unstable, most of all where that element is among its competing phases."], "caution": "The crystal's structure or ground state is in some doubt; see the notes after the results.", "structure": {"cell": {"a": 5.581}, "sites": [["Fe", "8g", 0.258, 0.258, 0.258], ["Ga", "1a", 0, 0, 0], ["Ga", "3d", 0.5, 0, 0], ["Si", "1b", 0.5, 0.5, 0.5], ["Si", "3c", 0, 0.5, 0.5]], "relaxed_in": "r²SCAN", "starting_structure": "a calculated one from the Open Quantum Materials Database"}, "values": {"log_moment_slope_with_log_volume": 2.06, "hydrostatic_bulk_modulus_GPa": 236}, "ground_state": {"method": "r²SCAN", "program": "dft", "energy_above_hull_meV_per_atom": 150, "magnetic_order": "ferromagnetic", "kind_of_order_is_decided_in_this_method": false}, "notes_on_the_results": {"notes": ["With 2% less and more volume (steps of 0.02 in ln V), and the shape and atoms relaxed, in the same magnetic order, the pressure changes by +4.93 and −4.51 GPa, which is a bulk modulus of 236 GPa.", "The integral of the spin density's size, which is 0.09 μB per atom, changes by −4.29% when squeezed and by +3.95% when stretched, so d ln m/d ln V is 2.06. The net moment changes by −0.010 and +0.008 μB per formula unit.", "The remaining notes are on the crystal's structure and ground state.", "The magnetic order is undecided, since the lowest states are too close to rank with confidence. DFT often gives a metal weak moments that the real one lacks, so this one's may not be real."]}, "run_times": {"this_property": ["r²SCAN relaxation in a fixed cell, 3 runs (16 atoms, 500 k-points, spin-polarised): from 15 s (2 steps) to 20 s (3 steps) on 16 vCPUs (AMD EPYC), summing to 55 s."]}}